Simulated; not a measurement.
{"formula": "LaZnPO", "space_group": "R-3m", "property": "lattice thermal conductivity", "of": {"temperature_K": 300}, "method": {"name": "the phonons' Boltzmann equation with three-phonon, four-phonon and isotope scattering, and wave-like tunnelling between branches, on forces from r²SCAN", "program": "The DFT code, phono3py 4.13 and FourPhonon 1.3, with our own scripts for the force constants", "known_error": "In our test of r²SCAN near 300 K on 44 crystals that are bonded in three dimensions, it lay typically 13% above single crystals' measured values and 50% above polycrystals', and one in ten was off by a factor of 2."}, "notes": ["The crystal is taken as perfectly ordered, and any mixing of its elements on one kind of site, as in a solid solution, would usually lower the conductivity, and greatly if their masses differ widely.", "The conductivity is a mean over directions, for the perfect lattice as it is at 0 K, whether or not that survives to this temperature.", "The force constants were fitted to the forces in 108 randomly displaced supercells, with Born charges found by perturbation theory with r²SCAN.", "The strongest bonds set the cubic forces' share, which says little of a loosely held atom.", "The carriers' medians are weighted by the heat that each mode carries, and that of the free path needn't be the product of the other two. These medians follow whichever modes still carry the heat, so more scattering can raise them.", "Branches are counted from the lowest at each wavevector.", "The phonons' mesh has 1,521 wavevectors, and a listed mode's share of the heat is that of all its equivalent wavevectors together. The modes nearest Γ also stand for the longer waves that the mesh misses, so their shares, and those of the lowest frequencies, depend on the mesh.", "Tunnelling between branches is in the conductivity, and is left out of the shares of the heat and of the medians.", "Wavevectors q are in the reciprocal axes of the conventional cell.", "The remaining notes are on the crystal's structure and ground state.", "The gap in r²SCAN is typically 20 to 30% too narrow, by our tests."], "values": {"conductivity_W_per_m_K": 9.0, "conductivity_by_axis_W_per_m_K": {"a": 10, "b": 10, "c": 6.1}, "isotopically_pure_conductivity_W_per_m_K": 9.2, "conductivity_in_100_nm_grains_W_per_m_K": 4.8, "conductivity_by_axis_within_one_100_nm_grain_W_per_m_K": {"a": 5.9, "b": 5.9, "c": 2.7}, "frequency_below_which_heat_is_carried_in_100_nm_grains_cm-1": {"50%": 78, "90%": 137}, "percent_of_heat_by_the_lowest_three_branches_in_100_nm_grains": 63, "lattice_thermal_diffusivity_mm2_per_s": 4.5, "isochoric_heat_capacity_MJ_per_m3_K": 2.01, "heat_carriers": {"median_free_path_nm": 86, "median_speed_km_per_s": 2.8, "median_lifetime_ps": 27, "percent_of_heat_capacity_that_carries_half_the_heat": 0.75}, "frequency_below_which_heat_is_carried_cm-1": {"50%": 52, "90%": 115}, "percent_of_heat_by_frequency_cm-1": {"0 to 20": 6, "20 to 40": 21, "40 to 60": 29, "60 to 80": 17, "80 to 100": 13, "100 to 120": 6, "120 to 140": 4, "over 140": 5}, "percent_of_heat_by_branch": {"1": 28, "2": 24, "3": 26, "4": 3, "5": 5, "6": 2, "7 to 24": 12}, "modes_that_carry_the_most_heat": [{"branch": 3, "at": "q = (0, 1/13, 1/3)", "equivalent_wavevectors": 6, "frequency_cm-1": 44, "speed_km_per_s": 5.3, "lifetime_ps": 81, "percent_of_heat": 5.1}, {"branch": 3, "at": "q = (1/13, 0, 0)", "equivalent_wavevectors": 6, "frequency_cm-1": 41, "speed_km_per_s": 5.5, "lifetime_ps": 60, "percent_of_heat": 4.9}, {"branch": 3, "at": "q = (0, 0, 1/3)", "equivalent_wavevectors": 2, "frequency_cm-1": 20, "speed_km_per_s": 5.5, "lifetime_ps": 240, "percent_of_heat": 2.7}, {"branch": 2, "at": "q = (1/13, 0, 0)", "equivalent_wavevectors": 6, "frequency_cm-1": 22, "speed_km_per_s": 2.9, "lifetime_ps": 110, "percent_of_heat": 2.6}, {"branch": 1, "at": "q = (1/13, 0, 0)", "equivalent_wavevectors": 6, "frequency_cm-1": 22, "speed_km_per_s": 3.0, "lifetime_ps": 100, "percent_of_heat": 2.5}, {"branch": 1, "at": "q = (1/13, 0, 1/3)", "equivalent_wavevectors": 6, "frequency_cm-1": 24, "speed_km_per_s": 2.8, "lifetime_ps": 140, "percent_of_heat": 2.5}, {"branch": 3, "at": "q = (1/13, 0, 1/3)", "equivalent_wavevectors": 6, "frequency_cm-1": 44, "speed_km_per_s": 5.3, "lifetime_ps": 38, "percent_of_heat": 2.4}, {"branch": 2, "at": "q = (1/13, 0, 1/3)", "equivalent_wavevectors": 6, "frequency_cm-1": 25, "speed_km_per_s": 3.0, "lifetime_ps": 100, "percent_of_heat": 2.1}], "heat_capacity_weighted_anharmonic_linewidth_percent_of_frequency": 2.3, "cubic_forces_at_classical_thermal_displacements_percent_of_harmonic": 18, "four_phonon_percent_of_heat_carrying_phonons_scattering": 6, "tunnelling_percent_of_conductivity": 2}, "structure": {"cell": {"a": 4.029, "c": 31.559}, "sites": [["La", "6c", 0, 0, 0.1179], ["Zn", "6c", 0, 0, 0.3042], ["P", "6c", 0, 0, 0.3842], ["O", "6c", 0, 0, 0.1948]], "relaxed_in": "r²SCAN", "starting_structure": "a calculated one from the Alexandria database"}, "ground_state": {"method": "r²SCAN", "program": "dft", "energy_above_hull_meV_per_atom": 0, "magnetic_order": "none"}, "notes_on_the_results": {"notes": ["The conductivity would be 6% higher without four-phonon scattering, and 2% lower in the relaxation-time approximation.", "Our own correction for the longest sound waves, which phono3py's mesh samples poorly, gives 11% of the conductivity.", "The grains' walls are taken to scatter every phonon. The conductivity in grains includes 0.19 W/(m K) of tunnelling, which was calculated again with the walls' scattering added to the modes' widths. The values by axis within one grain include tunnelling.", "By the fitted force constants, the lowest optical mode at Γ is 73 cm⁻¹, moving the atoms mostly perpendicular to c, with 51% of its kinetic energy on Zn, 28% on La and 21% on P; and the lowest mode of the waves that double the cell, at q = (0, 0, 3/2), is 36 cm⁻¹, moving the atoms mostly perpendicular to c, with 71% of its kinetic energy on La and 14% on Zn. Under 40 cm⁻¹ the fit can be off by tens of cm⁻¹, and can hide a weak instability. A mode can be low because its atoms are heavy, so these shares needn't show which atom is held most loosely.", "A separate calculation of its harmonic spectrum, by frozen waves, found no imaginary mode at its own wavevectors."]}, "run_times": {"this_property": ["Drawing of randomly displaced supercells: 1 s on 4 vCPUs (AMD EPYC).", "r²SCAN single point, 80 runs: from 9 s (24 atoms, 18 k-points) to 42 s (40 atoms, 8 k-points) on 4 vCPUs, summing to 31 min.", "r²SCAN single point, 32 runs: from 8 s (32 atoms, 16 k-points) to 30 s (40 atoms, 12 k-points) on 16 vCPUs, summing to 6.8 min.", "r²SCAN DFPT permittivity and Born charges with their ground state (8 atoms, 169 k-points, further k-points of its own for the field's response): 21 s on 16 vCPUs (AMD EPYC).", "phono3py and FourPhonon, phonon Boltzmann transport with three-phonon scattering and randomly sampled four-phonon processes, after a fit of force constants to given forces (8 atoms, 1,521 three-phonon q-points): 3.5 min on 16 vCPUs (AMD EPYC).", "Together these used 4.9 vCPU-hours."]}}